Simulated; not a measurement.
{"formula": "Mg6Ni2Rh", "space_group": "Immm", "property": "orbital make-up of the electronic states", "method": {"name": "r²SCAN, with Löwdin's projections of the states", "program": "our DFT code", "known_error": "In our tests on 61 crystals, our DFT code and VASP agreed within 0.05 eV on a centre and 1 point on a share nine times in ten, but another choice of orbitals often changes a share by 10 to 60% of itself, and typically moves a centre by 0.1 eV, or by 0.3 for an early metal's d and 0.7 for a metal's p."}, "notes": ["Our DFT code projects the states on free atoms' orbitals, made orthogonal by Löwdin's method, and our own script averages over energy, so counts and shares are approximate.", "A shell's centre is the mean energy of the middle 80% of its filled states, over all its element's atoms, and its marks are the means around their 10% and 90% points. Its count includes its share of the bonds, so a formally empty shell has one too.", "Energies are from the Fermi level, and states are counted down to −12 eV. A shell may have gaps between its marks, so its centre is a mean and needn't be a level. Weight in a distant band can pull a mark far out, and the centre too.", "Densities of states are of both spins, and are converged to about 5%, except beside narrow peaks and in dips. Those at the Fermi level are averaged over about 0.1 eV, so beside a steep edge they take in its tail."], "caution": "Some of these results are doubtful; see the notes after them.", "values": {"filled_shells": {"Ni 3d": {"electrons_per_atom": 9.1, "centre_eV": -1.69, "lower_mark_eV": -2.7, "upper_mark_eV": -0.8}, "Rh 4d": {"electrons_per_atom": 9.0, "centre_eV": -2.01, "lower_mark_eV": -3.1, "upper_mark_eV": -1.0}}, "states_at_the_fermi_level_per_eV_per_atom": 0.46, "mean_states_per_eV_per_atom_in_ranges_from_the_fermi_level": {"−1.5 to 0 eV": 0.96, "−0.3 to 0 eV": 0.49, "0 to 0.3 eV": 0.46, "0 to 1.5 eV": 0.36}, "shares_at_the_fermi_level_percent": {"Ni 3d": 28, "Rh 4d": 12, "the rest": 61}, "states_at_the_fermi_level_per_eV_per_atom_of_its_element": {"Ni 3d": 0.57, "Rh 4d": 0.48}}, "structure": {"cell": {"a": 8.205, "b": 8.411, "c": 8.827}, "sites": [["Mg", "8l", 0, 0.2144, 0.1689], ["Mg", "8m", 0.3053, 0, 0.2464], ["Mg", "8n", 0.3176, 0.2751, 0], ["Ni", "4e", 0.146, 0, 0], ["Ni", "4i", 0, 0, 0.3713], ["Rh", "2b", 0, 0.5, 0.5], ["Rh", "2d", 0.5, 0, 0.5]], "relaxed_in": "r²SCAN", "starting_structure": "a calculated one from the Alexandria database"}, "ground_state": {"method": "r²SCAN", "program": "our DFT code", "energy_above_hull_meV_per_atom": 41, "magnetic_order": "none"}, "notes_on_the_results": {"notes": ["Within 1.5 eV of the Fermi level the density of states, per eV and atom and averaged over about 0.1 eV, is highest (2.31) at −1.45 eV. It stays above half of that from −2.43 to −1.18 eV, which reaches beyond those 1.5 eV. Within 1.5 eV of the Fermi level it is lowest (0.26) at +1.30 eV.", "The rest of the states lies in shells that aren't named, such as most elements' outer s, or in no orbital, as between the atoms. At the Fermi level it is so large that the named shells are a poor description. Most metals' empty p shells aren't projected on, so their neighbours' counts and shares take in part of that weight."]}, "run_times": {"this_property": ["Our DFT code, r²SCAN single point with density of states (18 atoms, 6×6×6 k-mesh, 11×11×11 k-mesh for the density of states): 34 s on 16 vCPUs (AMD EPYC)."]}}